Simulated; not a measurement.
{"material": "amorphous SiO₂/largely crystalline HfO₂ with an oxide layer of 75% V and 25% Ca", "family": "dipole layers between amorphous silica and largely crystalline hafnia", "design": {"dopant": "Ca", "codopant": "V", "share": 75}, "added_cations_1e14_per_cm2": {"Ca": 1.81, "V": 5.44}, "method": "Learned potentials made this structure. NEP89 quenched the two films, and PET-MAD relaxed them, and then, with every mass set to 25 u, melted the middle of the stack at 5000 K, held it at 3200 K for 4.5 ps, cooled it to 1400 K in 9 ps and then to 100 K, and relaxed it. r²SCAN at 500 eV (PAW, Γ point, dipole correction) then relaxed it for up to 12 steps, towards 0.12 eV/Å. Atoms tagged 0 stayed where the potentials put them, and those tagged 2 moved as one body. The undoped stacks' and crystalline oxides' values were calculated beforehand in the DFT code, with the same PAW files. A threshold shift is the vacuum step of a blank, which is the same stack with a layer of HfO₂, less this stack's.", "check_against_measurements": "This method missed its check: for six elements, differences between mean shifts were 0.32 V off, where 0.25 was allowed and predicting no change gives 0.44. That supports a large change's direction, and not its size. The other quantities are unchecked. No measured shift was compared for Ca. No measured shift was compared for V.", "limits": "There is no silicon channel, gate metal or fixed charge, and the layer was put at the interface by hand. The potentials have no explicit long-range electrostatics. PET-MAD's energies favour large dipoles more than r²SCAN's do, so it probably exaggerates differences between layers. The slab's free faces can set its gap. The melt's height is fixed by an assumed volume for each oxide, which the added thickness mostly repeats.", "note": "This is one small glass. Its step scatters from glass to glass by 0.6 to 1.2 V, depending on the layer, so only the mean of many is a prediction. A state's shares are as the DFT code divides it among the atoms, and another division would give other shares.", "zero_of_the_shifts": "The blank only adds HfO₂ to HfO₂, which should shift nothing, yet its vacuum step lies 0.26 ± 0.05 V from that of the stack with no layer, for an unknown cause. So the zero of these shifts is unsure by about that much, and those from the blank were mostly more negative than the measured ones.", "threshold_shift_of_all_cells_V": {"mean": -0.392, "standard_error": 0.072, "cells": 125, "mean_from_the_stack_with_no_layer": -0.116}, "r2SCAN": {"vacuum_step_hafnia_less_silica_eV": -1.503, "slab_gap_eV": 2.397, "highest_filled_state_shares": {"O": 0.95, "Si": 0.0, "Hf": 0.04, "V": 0.01, "Ca": 0.0}, "lowest_empty_state_shares": {"O": 0.29, "Si": 0.01, "Hf": 0.01, "V": 0.68, "Ca": 0.0}, "threshold_shift_V": -0.193, "largest_force_left_eV_per_angstrom": 0.067, "dopants": {"Ca": {"effective_coordination_number": 6.45, "oxygen_bond_angstrom": 2.43, "share_of_its_oxygens_on_Si": 0.0, "share_of_its_oxygens_on_Hf": 0.62}, "V": {"effective_coordination_number": 4.0, "oxygen_bond_angstrom": 1.727, "share_of_its_oxygens_on_Si": 0.08, "share_of_its_oxygens_on_Hf": 0.68}}, "Si_O_Si_bridges": 45, "oxygens_on_one_Si": 6, "O_O_bonds": 0}, "structure_from_the_learned_potentials": {"cell_angstrom": [10.5, 10.5, 30.0], "elements": "O O O O O Si Si O O O O O O O Si O O Si O O O Si Si Si Si O O Si O O O Si O Si O O O O O O O Si O O O Si O Si O O Si Si O O Si O Si O O Si Si O O O Si O Si O O Si O Si O O O O Hf Hf O Hf Hf O O O O O O O O Hf O O Hf Hf O Hf O Hf Hf O O O Hf O Hf Hf O Hf O Hf O O O O Hf O Hf Hf O Hf O Hf O Hf O O O O O O O O O O O O O O O Hf Hf Hf O O V O O V O O O O O Ca O V O Ca O O O O O O V O O V V", "tags": "0001000011000001111000010111010011111001001001101011111011010011100111102112122122111112222121222111112112221121221212221112111222121122212121121111111111111111111111111", "positions_angstrom": [[8.595, 2.858, 5.395], [7.49, 2.323, 7.705], [4.572, 2.184, 7.99], [0.363, 7.747, 16.152], [8.938, 7.068, 8.647], [7.246, 3.088, 6.296], [4.482, 1.883, 6.4], [7.182, 4.684, 6.579], [7.799, 3.068, 11.653], [5.047, 10.42, 9.494], [0.291, 10.341, 8.06], [3.583, 8.041, 5.943], [9.866, 8.601, 6.354], [5.073, 6.066, 6.507], [10.054, 2.414, 5.997], [9.985, 4.587, 11.608], [1.788, 5.713, 12.123], [4.636, 1.529, 9.448], [2.867, 9.378, 10.903], [5.875, 2.416, 5.716], [7.478, 7.368, 6.545], [3.532, 6.531, 6.547], [8.811, 2.454, 8.627], [5.249, 9.38, 14.051], [6.568, 6.095, 7.082], [8.772, 3.837, 9.412], [0.805, 2.664, 14.135], [2.319, 2.347, 13.591], [2.935, 6.519, 8.068], [3.337, 4.836, 10.207], [10.207, 0.818, 5.659], [3.209, 9.513, 6.531], [2.845, 3.332, 12.397], [10.23, 8.794, 11.812], [1.045, 9.212, 12.672], [2.23, 0.97, 12.746], [8.984, 1.151, 9.553], [2.65, 5.409, 5.734], [6.499, 6.269, 8.703], [3.04, 1.164, 9.721], [4.184, 0.282, 6.155], [2.167, 3.931, 6.275], [0.947, 5.762, 9.682], [8.343, 9.506, 8.172], [10.048, 2.59, 7.607], [7.648, 6.878, 9.719], [5.543, 2.332, 10.505], [9.527, 10.202, 9.069], [7.803, 5.731, 10.855], [0.786, 3.398, 5.571], [3.088, 4.797, 11.82], [2.507, 9.924, 12.425], [10.166, 9.464, 10.34], [4.214, 5.535, 12.788], [0.458, 5.828, 11.236], [2.064, 4.099, 7.909], [3.428, 10.056, 9.55], [3.818, 9.636, 13.328], [1.741, 9.798, 5.935], [8.546, 4.29, 10.934], [8.673, 8.107, 7.377], [3.147, 9.31, 8.133], [10.217, 7.2, 11.582], [6.248, 8.834, 12.895], [7.35, 9.313, 11.827], [3.262, 2.797, 5.87], [2.335, 5.307, 8.98], [7.321, 8.276, 10.532], [7.084, 0.41, 11.542], [6.598, 1.967, 11.706], [8.831, 9.203, 12.516], [0.245, 10.005, 6.47], [3.865, 2.614, 24.538], [8.609, 9.859, 15.84], [2.512, 7.401, 14.201], [1.424, 2.613, 24.599], [8.917, 0.757, 20.458], [2.573, 4.363, 24.173], [9.073, 7.862, 22.584], [3.848, 1.068, 20.448], [10.484, 6.112, 23.074], [9.114, 9.618, 24.535], [9.169, 6.768, 18.471], [2.361, 9.348, 20.828], [6.55, 6.401, 17.287], [4.525, 8.174, 18.863], [2.87, 7.161, 16.949], [9.113, 2.617, 24.537], [6.672, 2.615, 24.592], [2.572, 0.863, 24.172], [6.353, 0.865, 22.773], [4.876, 6.129, 20.976], [7.819, 4.364, 24.166], [3.666, 3.807, 16.303], [1.423, 9.611, 24.597], [10.486, 2.614, 23.068], [9.076, 0.871, 22.581], [8.85, 7.682, 20.565], [3.798, 4.423, 20.368], [7.661, 9.688, 20.88], [7.083, 7.707, 19.443], [4.869, 9.7, 20.954], [2.572, 7.862, 24.174], [2.507, 2.818, 20.302], [4.938, 7.494, 16.936], [5.234, 6.115, 23.064], [6.349, 4.365, 22.775], [7.82, 7.864, 24.166], [10.192, 2.502, 20.963], [6.28, 2.742, 18.5], [3.825, 0.865, 22.587], [0.137, 2.016, 16.816], [6.673, 6.115, 24.59], [3.866, 9.617, 24.544], [1.062, 2.548, 18.844], [3.824, 7.869, 22.587], [3.557, 7.6, 20.491], [7.822, 0.865, 24.164], [1.101, 0.864, 22.783], [10.488, 9.612, 23.068], [10.179, 6.183, 20.97], [9.033, 4.178, 20.382], [7.771, 2.342, 19.966], [5.235, 2.614, 23.065], [5.94, 2.25, 13.142], [4.74, 4.049, 18.614], [6.104, 9.226, 17.273], [1.099, 4.365, 22.787], [1.425, 6.112, 24.605], [3.868, 6.115, 24.541], [2.376, 0.651, 19.033], [6.673, 9.616, 24.592], [10.466, 0.734, 19.09], [2.555, 6.011, 19.849], [9.07, 4.371, 22.582], [3.821, 4.369, 22.584], [9.114, 6.114, 24.546], [5.012, 2.692, 20.927], [1.101, 7.859, 22.785], [6.567, 2.032, 14.995], [5.234, 9.616, 23.069], [6.188, 9.486, 19.448], [5.541, 3.04, 16.402], [6.35, 7.866, 22.775], [1.923, 8.078, 15.776], [1.027, 8.666, 18.588], [2.494, 4.868, 14.823], [1.204, 9.856, 19.688], [5.966, 0.11, 14.874], [7.678, 4.346, 18.547], [10.425, 4.164, 18.986], [7.769, 5.814, 20.5], [4.966, 8.152, 15.07], [0.102, 10.195, 16.838], [5.356, 0.938, 19.027], [3.555, 6.037, 14.351], [7.238, 1.488, 17.012], [0.884, 5.999, 18.003], [4.615, 5.639, 15.73], [2.225, 3.666, 17.603], [2.104, 9.711, 15.903], [8.478, 2.613, 14.913], [3.323, 2.415, 14.884], [10.24, 9.477, 20.865], [7.604, 6.123, 18.607], [10.258, 4.514, 15.959], [8.168, 10.165, 18.521], [10.142, 2.991, 15.455], [7.484, 10.264, 16.945]]}, "structure_after_r2SCAN": {"cell_angstrom": [10.5, 10.5, 30.0], "elements": "O O O O O Si Si O O O O O O O Si O O Si O O O Si Si Si Si O O Si O O O Si O Si O O O O O O O Si O O O Si O Si O O Si Si O O Si O Si O O Si Si O O O Si O Si O O Si O Si O O O O Hf Hf O Hf Hf O O O O O O O O Hf O O Hf Hf O Hf O Hf Hf O O O Hf O Hf Hf O Hf O Hf O O O O Hf O Hf Hf O Hf O Hf O Hf O O O O O O O O O O O O O O O Hf Hf Hf O O V O O V O O O O O Ca O V O Ca O O O O O O V O O V V", "tags": "0001000011000001111000010111010011111001001001101011111011010011100111102112122122111112222121222111112112221121221212221112111222121122212121121111111111111111111111111", "positions_angstrom": [[8.595, 2.858, 5.395], [7.49, 2.323, 7.705], [4.572, 2.184, 7.99], [0.223, 7.241, 15.965], [8.938, 7.068, 8.647], [7.246, 3.088, 6.296], [4.482, 1.883, 6.4], [7.182, 4.684, 6.579], [7.729, 3.02, 11.679], [5.069, 10.378, 9.471], [0.291, 10.341, 8.06], [3.583, 8.041, 5.943], [9.866, 8.601, 6.354], [5.073, 6.066, 6.507], [10.054, 2.414, 5.997], [9.936, 4.505, 11.599], [1.732, 5.564, 12.094], [4.635, 1.481, 9.427], [2.919, 9.202, 10.849], [5.875, 2.416, 5.716], [7.478, 7.368, 6.545], [3.532, 6.531, 6.547], [8.811, 2.454, 8.627], [5.152, 8.968, 13.997], [6.568, 6.095, 7.082], [8.717, 3.822, 9.423], [0.738, 2.313, 13.995], [2.258, 2.095, 13.424], [2.935, 6.519, 8.068], [3.332, 4.789, 10.184], [10.207, 0.818, 5.659], [3.209, 9.513, 6.531], [2.716, 3.149, 12.267], [10.171, 8.69, 11.775], [1.013, 9.028, 12.618], [2.267, 0.74, 12.565], [8.997, 1.153, 9.557], [2.65, 5.409, 5.734], [6.499, 6.269, 8.703], [3.054, 1.093, 9.734], [4.184, 0.282, 6.155], [2.167, 3.931, 6.275], [0.929, 5.722, 9.666], [8.343, 9.506, 8.172], [10.048, 2.59, 7.607], [7.655, 6.838, 9.709], [5.536, 2.27, 10.501], [9.527, 10.202, 9.069], [7.768, 5.695, 10.858], [0.786, 3.398, 5.571], [3.014, 4.637, 11.772], [2.492, 9.679, 12.364], [10.123, 9.428, 10.34], [4.152, 5.275, 12.788], [0.411, 5.737, 11.209], [2.064, 4.099, 7.909], [3.457, 9.996, 9.553], [3.714, 9.322, 13.354], [1.741, 9.798, 5.935], [8.481, 4.241, 10.951], [8.673, 8.107, 7.377], [3.147, 9.31, 8.133], [10.15, 7.103, 11.527], [6.178, 8.658, 12.787], [7.32, 9.218, 11.8], [3.262, 2.797, 5.87], [2.335, 5.307, 8.98], [7.32, 8.239, 10.485], [7.09, 0.315, 11.518], [6.578, 1.863, 11.693], [8.788, 9.097, 12.517], [0.245, 10.005, 6.47], [3.688, 1.874, 24.398], [8.398, 9.297, 15.659], [2.403, 7.063, 14.096], [1.246, 1.873, 24.459], [8.788, 0.081, 20.305], [2.395, 3.623, 24.033], [8.896, 7.122, 22.444], [3.709, 0.348, 20.302], [10.307, 5.372, 22.934], [8.936, 8.878, 24.395], [9.105, 6.07, 18.346], [2.212, 8.616, 20.689], [6.532, 5.81, 17.096], [4.449, 7.436, 18.73], [2.81, 6.613, 16.721], [8.936, 1.877, 24.397], [6.494, 1.875, 24.452], [2.394, 0.122, 24.032], [6.175, 0.125, 22.634], [4.716, 5.406, 20.846], [7.641, 3.624, 24.026], [3.608, 3.334, 16.191], [1.246, 8.871, 24.457], [10.309, 1.874, 22.928], [8.898, 0.131, 22.441], [8.7, 6.977, 20.421], [3.626, 3.728, 20.235], [7.539, 8.991, 20.715], [6.997, 7.034, 19.264], [4.728, 8.97, 20.804], [2.395, 7.121, 24.034], [2.375, 2.096, 20.139], [4.897, 6.908, 16.794], [5.057, 5.375, 22.924], [6.171, 3.625, 22.635], [7.642, 7.124, 24.026], [10.04, 1.79, 20.831], [6.148, 2.096, 18.44], [3.648, 0.125, 22.447], [0.072, 1.399, 16.626], [6.495, 5.375, 24.45], [3.688, 8.877, 24.404], [0.975, 1.862, 18.65], [3.646, 7.129, 22.448], [3.434, 6.891, 20.343], [7.644, 0.125, 24.024], [0.923, 0.124, 22.643], [10.31, 8.872, 22.928], [10.016, 5.421, 20.84], [8.947, 3.515, 20.252], [7.631, 1.664, 19.857], [5.057, 1.874, 22.926], [5.891, 1.998, 13.138], [4.641, 3.443, 18.524], [5.943, 8.643, 17.143], [0.921, 3.625, 22.647], [1.248, 5.372, 24.465], [3.691, 5.375, 24.401], [2.262, -0.082, 18.888], [6.496, 8.875, 24.452], [10.349, 0.048, 18.928], [2.42, 5.328, 19.673], [8.893, 3.63, 22.442], [3.644, 3.628, 22.444], [8.936, 5.374, 24.406], [4.859, 1.98, 20.778], [0.923, 7.119, 22.646], [6.508, 1.582, 14.947], [5.057, 8.875, 22.929], [6.068, 8.807, 19.307], [5.45, 2.516, 16.336], [6.173, 7.126, 22.636], [1.793, 7.627, 15.687], [0.905, 7.982, 18.422], [2.42, 4.522, 14.778], [1.072, 9.151, 19.543], [5.846, -0.341, 14.904], [7.598, 3.662, 18.384], [10.348, 3.458, 18.855], [7.617, 5.125, 20.321], [4.9, 7.626, 14.895], [-0.146, 9.573, 16.74], [5.221, 0.249, 18.892], [3.482, 5.723, 14.354], [7.163, 0.95, 16.931], [0.762, 5.279, 17.776], [4.604, 5.123, 15.647], [2.151, 3.047, 17.466], [1.93, 9.254, 15.886], [8.434, 2.106, 14.826], [3.273, 2.064, 14.697], [10.101, 8.772, 20.703], [7.528, 5.436, 18.427], [10.178, 3.97, 15.958], [8.026, 9.547, 18.334], [10.085, 2.478, 15.345], [7.292, 9.715, 16.772]]}, "run_times": ["melt and quench of 2 cells with the learned potential PET-MAD, 64 runs (169 atoms): 3,159 to 12,857 s each on 4 vCPUs (AMD EPYC, Intel Xeon).", "r²SCAN relaxation, 128 runs (169 atoms): 112 to 1,063 s each on 16 vCPUs (AMD EPYC, Intel Xeon).", "HSE06 single point, 4 runs (169 atoms): 953 to 1,256 s each on 16 vCPUs (AMD EPYC, Intel Xeon)."]}